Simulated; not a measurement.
{"material": "amorphous SiO₂/largely crystalline HfO₂ with an oxide layer of 50% Na and 50% Tc, at 10.9×10¹⁴ cations/cm²", "family": "thinner and thicker dipole layers between amorphous silica and largely crystalline hafnia", "design": {"dopant": "Na", "codopant": "Tc", "share": 50, "cations": 12}, "added_cations_1e14_per_cm2": {"Na": 5.44, "Tc": 5.44}, "method": "Learned potentials made this structure. NEP89 quenched the two films, and PET-MAD relaxed them, and then, with every mass set to 25 u, melted the middle of the stack at 5000 K, held it at 3200 K for 4.5 ps, cooled it to 1400 K in 9 ps and then to 100 K, and relaxed it. r²SCAN at 500 eV (PAW, Γ point, dipole correction) then relaxed it for up to 12 steps, towards 0.12 eV/Å. Atoms tagged 0 stayed where the potentials put them, and those tagged 2 moved as one body. The undoped stacks' and crystalline oxides' values were calculated beforehand in the DFT code, with the same PAW files. A threshold shift is the vacuum step of a blank, which is the same stack with a layer of HfO₂, less this stack's. In trials with Tc alone, at eight cations a cell, no chain of bonds joined the silica to the hafnia in 8 of 11 cells. The shift of such a cell is that of two separate faces with the oxide between them, and not of a bonded gate stack. The blank's layer has as many cations as this one. What HSE06 adds to the blank is taken from a blank with eight. No cell was tested for whether bonds still join the silica to the hafnia.", "check_against_measurements": "At this dose the method failed its check. With La, Al and Y, mean shifts from the blank were 0.37 V off, where predicting no shift gives 0.29, though the three came out in the measured order. From the stack with no layer, which wasn't the check's zero, they were 0.20 V off. The measured values were interpolated or scaled from other doses, and the other elements and quantities are unchecked at this one. No measured shift was compared for Na. No measured shift was compared for Tc.", "limits": "There is no silicon channel, gate metal or fixed charge, and the layer was put at the interface by hand. The potentials have no explicit long-range electrostatics. PET-MAD's energies favour large dipoles more than r²SCAN's do, so it probably exaggerates differences between layers. The slab's free faces can set its gap. The melt's height is fixed by an assumed volume for each oxide, which the added thickness mostly repeats.", "note": "This is one small glass. Its step scatters from glass to glass by 0.6 to 1.2 V, depending on the layer, so only the mean of many is a prediction. A state's shares are as the DFT code divides it among the atoms, and another division would give other shares.", "zero_of_the_shifts": "The blank only adds HfO₂ to HfO₂, which should shift nothing, yet its vacuum step lies 0.41 ± 0.05 V from that of the stack with no layer, for an unknown cause. So the zero of these shifts is unsure by about that much, and those from the blank were mostly more negative than the measured ones.", "r2SCAN": {"vacuum_step_hafnia_less_silica_eV": -1.502, "slab_gap_eV": 0.764, "highest_filled_state_shares": {"Si": 0.04, "O": 0.94, "Hf": 0.0, "Tc": 0.0, "Na": 0.01}, "lowest_empty_state_shares": {"Si": 0.0, "O": 0.47, "Hf": 0.03, "Tc": 0.5, "Na": 0.0}, "threshold_shift_V": -0.218, "largest_force_left_eV_per_angstrom": 0.109, "dopants": {"Na": {"effective_coordination_number": 3.94, "oxygen_bond_angstrom": 2.398, "share_of_its_oxygens_on_Si": 0.35, "share_of_its_oxygens_on_Hf": 0.26}, "Tc": {"effective_coordination_number": 3.95, "oxygen_bond_angstrom": 1.726, "share_of_its_oxygens_on_Si": 0.19, "share_of_its_oxygens_on_Hf": 0.23}}, "Si_O_Si_bridges": 44, "oxygens_on_one_Si": 8, "O_O_bonds": 0}, "structure_from_the_learned_potentials": {"cell_angstrom": [10.5, 10.5, 32.0], "elements": "Si O O Si Si O O O O Si O O O Si O Si O Si O O O O Si O Si Si Si Si O O Si O O O Si Si Si Si O O O O Si O O O Si O O O O O O O O Si O O O O O O O O O Si O Si O Si O Si O O O Hf O O Hf O Hf Hf Hf O O Hf Hf O Hf O O O Hf O Hf O O O O O Hf Hf O O Hf O Hf O O O O O O Hf Hf O O Hf O O O O O Hf O Hf O O O Hf O Hf O O O Hf Hf O O Hf O O O O O O O O Tc O O Tc O O O Na O O O Na O O Tc O Tc Na O Na O O O O O O Tc Tc Na O O Na", "tags": "011110101110101011011100011100110011010010000101001111111101111000100001212211212121211222211211112122212211112111122122121122222212211212112121111111111111111111111111111111111111", "positions_angstrom": [[6.169, 8.598, 8.422], [1.367, 0.436, 13.547], [9.902, 3.158, 9.681], [9.821, 10.0, 10.829], [8.324, 0.702, 13.17], [3.147, 6.063, 6.663], [2.231, 3.429, 13.752], [7.966, 6.501, 5.92], [5.405, 8.166, 9.795], [7.442, 6.06, 11.801], [6.85, 0.491, 13.654], [3.481, 0.656, 8.083], [7.402, 4.443, 11.572], [1.668, 5.991, 7.353], [5.916, 6.539, 11.851], [1.436, 3.488, 6.054], [5.444, 5.087, 19.363], [1.573, 0.877, 12.025], [7.749, 8.847, 8.614], [8.45, 2.082, 12.277], [5.088, 1.336, 10.099], [1.697, 6.97, 11.616], [9.06, 3.06, 6.4], [9.16, 4.525, 7.044], [2.323, 1.757, 8.271], [0.311, 3.619, 10.963], [8.444, 3.663, 12.542], [2.166, 6.093, 10.334], [2.502, 4.258, 5.041], [5.231, 5.897, 5.263], [8.703, 7.747, 9.381], [5.818, 9.914, 19.43], [0.892, 1.212, 8.792], [1.892, 6.64, 8.833], [4.785, 7.227, 10.963], [0.419, 0.561, 14.887], [6.396, 6.218, 6.407], [2.765, 7.184, 12.872], [6.425, 4.864, 7.344], [9.197, 1.808, 7.433], [8.954, 10.011, 12.2], [5.918, 7.503, 7.263], [6.14, 3.351, 6.767], [2.119, 2.193, 6.718], [5.834, 2.175, 7.837], [2.952, 2.682, 9.475], [3.899, 4.96, 5.691], [3.951, 8.093, 12.084], [10.445, 3.09, 5.459], [4.702, 3.563, 6.018], [2.204, 7.816, 14.177], [3.164, 0.993, 11.693], [1.445, 4.662, 10.506], [0.969, 2.297, 11.599], [3.802, 6.098, 10.338], [3.843, 2.17, 10.759], [4.11, 3.432, 11.739], [9.15, 0.599, 9.825], [7.493, 2.953, 5.885], [3.754, 1.005, 15.013], [8.037, 6.837, 10.52], [0.887, 10.244, 11.128], [6.182, 6.395, 14.907], [9.209, 6.753, 8.251], [0.376, 6.528, 6.433], [5.028, 0.92, 8.501], [9.867, 8.573, 10.092], [9.854, 1.72, 8.916], [5.696, 10.062, 8.001], [9.309, 6.097, 6.803], [1.32, 4.409, 7.414], [3.648, 4.099, 13.164], [7.332, 10.214, 25.141], [2.034, 6.314, 23.078], [2.079, 2.479, 26.907], [5.583, 3.85, 25.432], [7.327, 0.776, 21.292], [1.904, 1.056, 22.69], [3.834, 6.434, 26.534], [5.574, 1.069, 23.062], [2.082, 3.849, 25.434], [5.612, 10.098, 21.616], [9.082, 9.1, 25.434], [2.083, 3.564, 23.296], [5.585, 5.289, 26.958], [7.306, 2.224, 22.782], [0.33, 7.487, 22.802], [7.331, 7.688, 24.95], [0.334, 6.436, 26.534], [0.329, 7.688, 24.95], [9.082, 7.73, 26.907], [3.902, 0.735, 21.236], [2.291, 9.942, 21.508], [5.584, 0.039, 26.957], [2.086, 4.878, 21.607], [8.821, 6.606, 15.743], [9.094, 6.322, 23.079], [9.027, 3.607, 23.272], [2.079, 7.729, 26.909], [3.795, 3.558, 21.336], [2.081, 9.1, 25.435], [7.334, 6.435, 26.533], [3.827, 7.688, 24.951], [7.382, 8.759, 21.328], [0.332, 1.186, 26.532], [0.332, 10.213, 25.144], [0.298, 2.3, 22.858], [3.805, 6.023, 21.327], [7.344, 6.068, 21.226], [1.695, 10.247, 19.352], [0.328, 2.437, 24.948], [5.344, 2.146, 18.836], [0.322, 3.643, 21.41], [9.064, 4.893, 21.602], [7.324, 7.391, 22.838], [9.082, 0.038, 26.957], [3.826, 2.437, 24.948], [5.55, 4.862, 21.548], [0.334, 4.964, 25.144], [2.083, 0.038, 26.958], [2.148, 8.835, 23.253], [5.58, 2.48, 26.903], [9.25, 9.751, 19.203], [3.843, 7.387, 22.844], [2.085, 5.287, 26.959], [3.833, 1.186, 26.532], [9.08, 2.48, 26.903], [3.833, 4.964, 25.144], [5.58, 7.73, 26.906], [9.083, 3.851, 25.432], [5.608, 8.823, 23.266], [7.333, 1.187, 26.53], [3.832, 10.213, 25.144], [9.15, 1.063, 23.024], [5.597, 6.271, 23.062], [5.582, 9.101, 25.433], [3.817, 2.184, 22.758], [7.328, 2.44, 24.947], [5.585, 3.576, 23.231], [8.958, 10.055, 21.678], [9.084, 5.289, 26.957], [0.332, 9.082, 21.434], [7.333, 4.966, 25.142], [1.214, 1.904, 15.562], [0.344, 4.687, 17.101], [7.328, 3.565, 21.254], [8.024, 3.906, 14.107], [4.516, 3.45, 14.387], [5.37, 0.573, 18.189], [6.189, 7.301, 17.776], [8.186, 6.31, 13.211], [4.865, 6.284, 18.17], [10.437, 1.538, 17.966], [3.602, 7.272, 18.711], [0.568, 9.852, 15.873], [2.655, 9.045, 16.019], [10.29, 1.157, 20.723], [3.897, 8.737, 21.324], [9.409, 0.899, 14.413], [0.006, 7.876, 14.671], [0.292, 6.154, 21.227], [0.197, 7.033, 18.408], [2.933, 2.472, 15.245], [9.046, 8.833, 23.302], [0.29, 5.36, 18.633], [7.226, 3.676, 18.693], [6.513, 0.604, 16.929], [7.808, 7.867, 19.215], [4.341, 5.533, 16.76], [1.787, 4.886, 19.411], [3.27, 3.131, 16.741], [3.852, 0.121, 17.559], [9.272, 4.786, 19.378], [7.281, 4.518, 16.391], [0.074, 0.382, 19.165], [7.637, 5.584, 15.065], [4.978, 10.166, 12.825], [3.46, 5.679, 13.09], [9.907, 4.265, 12.131], [6.466, 2.265, 14.999]]}, "structure_after_r2SCAN": {"cell_angstrom": [10.5, 10.5, 32.0], "elements": "Si O O Si Si O O O O Si O O O Si O Si O Si O O O O Si O Si Si Si Si O O Si O O O Si Si Si Si O O O O Si O O O Si O O O O O O O O Si O O O O O O O O O Si O Si O Si O Si O O O Hf O O Hf O Hf Hf Hf O O Hf Hf O Hf O O O Hf O Hf O O O O O Hf Hf O O Hf O Hf O O O O O O Hf Hf O O Hf O O O O O Hf O Hf O O O Hf O Hf O O O Hf Hf O O Hf O O O O O O O O Tc O O Tc O O O Na O O O Na O O Tc O Tc Na O Na O O O O O O Tc Tc Na O O Na", "tags": "011110101110101011011100011100110011010010000101001111111101111000100001212211212121211222211211112122212211112111122122121122222212211212112121111111111111111111111111111111111111", "positions_angstrom": [[6.169, 8.598, 8.422], [1.337, 0.437, 13.527], [9.902, 3.168, 9.66], [9.841, 10.001, 10.818], [8.311, 0.75, 13.122], [3.147, 6.063, 6.663], [2.223, 3.474, 13.697], [7.966, 6.501, 5.92], [5.39, 8.184, 9.792], [7.414, 6.114, 11.773], [6.851, 0.476, 13.61], [3.481, 0.656, 8.083], [7.36, 4.499, 11.544], [1.668, 5.991, 7.353], [5.898, 6.614, 11.875], [1.436, 3.488, 6.054], [5.207, 5.319, 19.094], [1.563, 0.886, 12.008], [7.749, 8.847, 8.614], [8.374, 2.126, 12.219], [5.079, 1.345, 10.096], [1.654, 6.989, 11.587], [9.06, 3.06, 6.4], [9.16, 4.525, 7.044], [2.323, 1.757, 8.271], [0.303, 3.626, 10.945], [8.412, 3.707, 12.493], [2.159, 6.098, 10.33], [2.502, 4.258, 5.041], [5.231, 5.897, 5.263], [8.704, 7.757, 9.366], [5.641, 10.022, 19.217], [0.892, 1.212, 8.792], [1.892, 6.64, 8.833], [4.758, 7.271, 10.973], [0.377, 0.627, 14.846], [6.396, 6.218, 6.407], [2.704, 7.219, 12.852], [6.425, 4.864, 7.344], [9.197, 1.808, 7.433], [9.005, 10.044, 12.21], [5.918, 7.503, 7.263], [6.14, 3.351, 6.767], [2.119, 2.193, 6.718], [5.834, 2.175, 7.837], [2.943, 2.691, 9.469], [3.899, 4.96, 5.691], [3.895, 8.134, 12.079], [10.445, 3.09, 5.459], [4.702, 3.563, 6.018], [2.089, 7.844, 14.138], [3.154, 1.037, 11.703], [1.46, 4.656, 10.516], [0.922, 2.293, 11.596], [3.793, 6.12, 10.357], [3.844, 2.191, 10.749], [4.11, 3.471, 11.707], [9.158, 0.596, 9.826], [7.493, 2.953, 5.885], [3.788, 1.093, 14.926], [7.998, 6.858, 10.48], [0.912, 10.238, 11.1], [6.185, 6.448, 14.764], [9.209, 6.753, 8.251], [0.376, 6.528, 6.433], [5.028, 0.92, 8.501], [9.866, 8.566, 10.101], [9.854, 1.72, 8.916], [5.696, 10.062, 8.001], [9.309, 6.097, 6.803], [1.32, 4.409, 7.414], [3.635, 4.154, 13.12], [7.102, 10.508, 24.864], [1.806, 6.616, 22.81], [1.848, 2.773, 26.629], [5.352, 4.144, 25.154], [7.092, 1.061, 21.022], [1.643, 1.365, 22.343], [3.604, 6.728, 26.257], [5.344, 1.365, 22.787], [1.852, 4.143, 25.156], [5.381, 10.38, 21.352], [8.851, 9.394, 25.156], [1.852, 3.858, 23.019], [5.354, 5.583, 26.68], [7.077, 2.516, 22.5], [0.107, 7.792, 22.519], [7.1, 7.982, 24.672], [0.104, 6.73, 26.257], [0.099, 7.982, 24.672], [8.851, 8.024, 26.63], [3.682, 1.018, 20.961], [2.058, 10.238, 21.193], [5.353, 0.333, 26.679], [1.859, 5.172, 21.341], [8.798, 6.746, 15.646], [8.872, 6.619, 22.798], [8.796, 3.909, 22.996], [1.849, 8.023, 26.632], [3.571, 3.844, 21.066], [1.851, 9.394, 25.158], [7.103, 6.729, 26.256], [3.596, 7.982, 24.673], [7.174, 9.039, 21.079], [0.102, 1.48, 26.254], [0.102, 10.507, 24.866], [0.066, 2.61, 22.6], [3.574, 6.317, 21.052], [7.114, 6.361, 20.95], [1.431, 10.555, 19.051], [0.098, 2.731, 24.67], [5.312, 2.204, 18.393], [0.083, 3.92, 21.129], [8.845, 5.194, 21.324], [7.095, 7.674, 22.573], [8.852, 0.332, 26.68], [3.595, 2.731, 24.671], [5.317, 5.157, 21.282], [0.103, 5.258, 24.867], [1.852, 0.332, 26.68], [1.915, 9.149, 22.958], [5.349, 2.774, 26.625], [9.036, 9.872, 18.833], [3.61, 7.687, 22.563], [1.854, 5.581, 26.681], [3.602, 1.48, 26.255], [8.849, 2.774, 26.626], [3.602, 5.258, 24.866], [5.349, 8.024, 26.628], [8.852, 4.145, 25.154], [5.371, 9.112, 22.992], [7.102, 1.481, 26.253], [3.601, 10.507, 24.866], [8.94, 1.362, 22.723], [5.364, 6.564, 22.787], [5.351, 9.395, 25.156], [3.583, 2.469, 22.474], [7.097, 2.734, 24.669], [5.359, 3.869, 22.949], [8.726, 10.339, 21.412], [8.853, 5.583, 26.68], [0.092, 9.383, 21.139], [7.103, 5.26, 24.864], [1.223, 1.947, 15.509], [0.17, 4.87, 16.846], [7.11, 3.854, 20.974], [8.015, 3.978, 14.059], [4.508, 3.525, 14.344], [5.2, 0.58, 17.884], [5.981, 7.477, 17.484], [8.227, 6.387, 13.14], [4.665, 6.435, 17.812], [10.057, 1.664, 17.563], [3.308, 7.4, 18.157], [0.417, 9.938, 15.872], [2.276, 8.754, 16.241], [9.935, 1.421, 20.296], [3.655, 9.021, 21.033], [9.393, 1.038, 14.348], [-0.207, 8.008, 14.265], [0.083, 6.458, 20.959], [0.156, 7.29, 18.055], [2.924, 2.524, 15.187], [8.827, 9.133, 23.034], [0.122, 5.626, 18.334], [7.035, 3.84, 18.533], [6.272, 0.384, 16.586], [7.52, 8.026, 19.016], [4.323, 5.571, 16.421], [1.573, 5.108, 19.165], [3.263, 3.193, 16.678], [3.627, 0.156, 17.401], [9.079, 5.153, 19.103], [7.296, 4.625, 16.334], [-0.222, 0.572, 18.801], [7.648, 5.673, 14.992], [4.883, 10.16, 12.997], [3.43, 5.732, 13.069], [9.882, 4.284, 12.089], [6.464, 2.312, 14.918]]}, "run_times": ["melt and quench of 2 cells with the learned potential PET-MAD, 64 runs (180 atoms): 3,535 to 6,091 s each on 4 vCPUs (AMD EPYC).", "r²SCAN relaxation, 128 runs (180 atoms): 208 to 1,401 s each on 16 vCPUs (AMD EPYC, Intel Xeon).", "HSE06 single point (180 atoms): 2,008 s on 16 vCPUs (AMD EPYC)."]}